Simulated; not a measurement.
{"formula": "Mg2InGa6", "space_group": "Immm", "property": "plasma frequency and Fermi velocity", "method": {"name": "r²SCAN", "program": "The DFT code and BoltzTraP2 26.3.1", "known_error": "In our tests on 28 metals, its plasma frequencies missed the measured ones by 13% in the median and were mostly too high, most of all in the magnets Fe and FeSn, at 1.7 and 2.6 times the measured."}, "notes": ["BoltzTraP2 interpolated the bands from 1319 irreducible k-points. The sums over the Fermi surface are at 300 K, without spin–orbit coupling. The plasma frequency is Drude's, unscreened. All electrons are taken to have one mean free path λ, which isn't calculated. Correlations that make electrons heavier are left out."], "structure": {"cell": {"a": 4.06, "b": 7.053, "c": 12.506}, "sites": [["Mg", "4i", 0, 0, 0.3771], ["In", "2b", 0, 0.5, 0.5], ["Ga", "4g", 0, 0.3152, 0], ["Ga", "8l", 0, 0.1879, 0.1887]], "relaxed_in": "r²SCAN", "starting_structure": "a calculated one from the Alexandria database"}, "values": {"plasma_frequency_eV": 5.58, "rms_fermi_velocity_1e5_m_per_s": 8.78, "resistivity_times_mean_free_path_1e-16_ohm_m2": 14.8, "lowest_plasma_frequency_eV": 4.73, "highest_plasma_frequency_eV": 6.77, "resistivity_times_mean_free_path_along_best_axis_1e-16_ohm_m2": 10.6, "resistivity_times_mean_free_path_along_worst_axis_1e-16_ohm_m2": 20.0}, "ground_state": {"method": "r²SCAN", "program": "dft", "energy_above_hull_meV_per_atom": 47, "magnetic_order": "none"}, "notes_on_the_results": {"notes": ["The plasma frequency is 6.77 eV along a, 5.01 along c and 4.73 along b, with a root mean square of 5.58. On their own k-mesh, these sums have 0.31 states per eV and atom at the Fermi level.", "The resistivity times λ is 10.6 × 10⁻¹⁶ Ω m² along a, 17.0 along c and 20.0 along b, with a harmonic mean of 14.8."]}, "run_times": {"this_property": ["r²SCAN single point with band energies (9 atoms, 240 k-points, bands at 93 k-points): 20 s on 4 vCPUs (AMD EPYC).", "r²SCAN single point with band energies, 6 runs (9 atoms, 240 k-points): from 8 s (bands at 320 k-points) to 26 s (bands at 1,319 k-points) on 16 vCPUs (AMD EPYC), summing to 82 s.", "BoltzTraP2, band interpolation and Boltzmann transport, 4 runs (9 atoms): from 12 s (7 bands, 93 irreducible k-points) to 19 s (8 bands, 1,319 irreducible k-points) on 4 vCPUs (AMD EPYC), summing to 55 s.", "Together these used 27 vCPU-minutes."]}}